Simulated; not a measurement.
{"formula": "Cs2CuNbSe4", "space_group": "Fddd", "property": "the gap in a hybrid made for molecules, with unscreened exchange at long range", "method": {"name": "a long-range corrected hybrid, starting from the crystal as relaxed in r²SCAN+rVV10", "program": "dft", "settings": {"hybrid": "CAM-B3LYP"}, "run_in": "CAM-B3LYP", "as_run": ["The DFT code calculated the crystal as relaxed in r²SCAN+rVV10, with no atom moved, in CAM-B3LYP, which has 19% exact exchange at short range and 65% at long range, with parameters fitted to molecules."], "in_general": "CAM-B3LYP (Yanai et al., 2004) and LC-ωPBE (Vydrov and Scuseria, 2006) lack a crystal's screening. Spin–orbit coupling and zero-point motion are left out. Allowing for those, in our tests CAM-B3LYP's gaps were 1 to 3 eV too wide in semiconductors and main-group oxides, and LC-ωPBE's 4 to 5, reaching 5 and 7 with partly filled d shells. CAM-B3LYP was within about 1 eV in alkali halides and alkaline-earth fluorides. The DFT code gives the levels and the moments. Our own scripts find the band edges, taking levels between the k-mesh's points from a like hybrid of shorter range."}, "notes": ["The DFT code calculated the crystal as relaxed in r²SCAN+rVV10, with no atom moved, in CAM-B3LYP, which has 19% exact exchange at short range and 65% at long range, with parameters fitted to molecules."], "structure": {"origin_choice": 2, "cell": {"a": 5.773, "b": 14.454, "c": 25.259}, "sites": [["Cs", "16g", 0.125, 0.125, 0.4461], ["Cu", "8a", 0.125, 0.125, 0.125], ["Nb", "8b", 0.125, 0.125, 0.625], ["Se", "32h", 0.1219, 0.2796, 0.9295]], "relaxed_in": "r²SCAN+rVV10", "starting_structure": "a measured one from the Crystallography Open Database"}, "values": {"band_gap_by_CAM-B3LYP_in_eV": 5.25}, "notes_on_the_results": {"notes": ["Band gap (CAM-B3LYP): 5.25 eV, indirect, from a point near k = (0.57, 0.08, 0.08) to Γ. The least direct gap is 5.61 eV, at Γ. r²SCAN+rVV10's own gap is 1.87 eV, and its least direct gap is 2.24 eV. Here k is in the reciprocal axes of the conventional cell."]}, "run_times": {"this_calculation": ["CAM-B3LYP single point (16 atoms, 24 k-points): 3.2 min on 32 vCPUs (AMD EPYC).", "The DFT code, double-range-separated hybrid single point with band energies (16 atoms, 24 k-points, bands at 2 k-points): 70 s on 32 vCPUs (AMD EPYC).", "Together these used 2.3 vCPU-hours."]}}